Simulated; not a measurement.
{"formula": "Mg2GeSe4", "space_group": "Pnma", "property": "relaxed structure and ground state", "method": {"name": "r²SCAN+D3", "program": "dft", "in_general": "The crystal is relaxed with density functional theory in a plane-wave PAW code, using r²SCAN+D3, with spin. That is r²SCAN, a meta-GGA functional, with the D3(BJ) correction for dispersion forces. DFT starts from a learned potential's guess (PET-MAD or PET-OMat) where that lies near the starting structure, and from the starting structure too where the guess goes far. A few collinear magnetic orders are tried wherever a moment survives, and the relaxation keeps the starting symmetry unless such an order lowers it. All this is at 0 K, for perfectly ordered crystals, without zero-point energy, spin–orbit coupling or a Hubbard U. D3 adds an attraction between pairs of atoms, whose strength goes by their elements and their numbers of neighbours. It is used with Becke–Johnson damping and without its three-body term. D4 has one, but its pair terms differ too, since they depend on charges and have other fitted numbers. In the binding between layers, chains or molecules, that difference outweighed the triples in about half of 38 crystals that we compared. For some elements the pairs' strength can change abruptly with the number of neighbours, which put steps of up to 75 meV per atom in the energies of their measured crystals as we scaled the cells. Such steps turned up with Cr, Mn, Fe, Co, Ni, Ge, Mo, Tc, Ru, Pd, In, Sn, W, Re, Tl and Pb, though seldom with some of them."}, "notes": ["The dispersion term of r²SCAN+D3 can change abruptly with an atom's number of neighbours. As we scaled measured crystals' cells, this put steps of up to 5 meV per atom in the energies of some with Ge. We didn't check this crystal or its elements' references for such a step. One could make its cell and energy wrong."], "structure": {"cell": {"a": 13.395, "b": 7.791, "c": 6.308}, "sites": [["Mg", "4a", 0, 0, 0], ["Mg", "4c", 0.2311, 0.25, 0.4962], ["Ge", "4c", 0.4116, 0.25, 0.9103], ["Se", "4c", 0.0719, 0.25, 0.7486], ["Se", "4c", 0.4074, 0.25, 0.2787], ["Se", "8d", 0.1685, 0.5143, 0.2448]], "relaxed_in": "r²SCAN+D3", "starting_structure": "a calculated one from the Materials Project", "before_relaxation": {"space_group": "Pnma", "cell": {"a": 13.5, "b": 7.854, "c": 6.338}, "sites": [["Mg", "4a", 0, 0, 0], ["Mg", "4c", 0.2308, 0.25, 0.4973], ["Ge", "4c", 0.4114, 0.25, 0.9104], ["Se", "4c", 0.0708, 0.25, 0.7481], ["Se", "4c", 0.4071, 0.25, 0.2784], ["Se", "8d", 0.1681, 0.5156, 0.245]]}}, "values": {"volume_Å3_per_atom": 23.51, "density_g_per_cm3": 4.41, "formation_energy_eV_per_atom": -1.002, "band_gap_eV": 1.85, "least_direct_gap_eV": 2.0, "magnetic_order": "none"}, "notes_on_the_results": {"notes": ["Relaxed Mg₂GeSe₄: space group Pnma, 28 atoms in the primitive cell, 23.51 Å³ per atom, 4.41 g/cm³", "Neighbours: Mg1 has 6 Se (2 at 2.69, 2 at 2.70 and 2 at 2.74 Å) [MgSe₆ octahedron, angles 83 to 97°]. Mg2 has 6 Se (1 at 2.66, 3 at 2.73 and 2 at 2.76 Å) [MgSe₆ octahedron, angles 82 to 98°]. Ge has 4 Se (1 at 2.32 and 3 at 2.37 Å) [GeSe₄ tetrahedron, angles 102 to 116°]. Se1 has 1 Ge at 2.37 Å and 3 Mg (1 at 2.66 and 2 at 2.69 Å). Se2 has 1 Ge at 2.32 Å and 3 Mg (2 at 2.70 and 1 at 2.73 Å). Se3 has 1 Ge at 2.37 Å and 3 Mg (1 at 2.73, 1 at 2.74 and 1 at 2.76 Å). The shortest Mg–Ge distance is 3.45 Å and Mg–Mg 3.90 Å.", "Formation energy: −1.002 eV per atom, from hcp Mg (space group P6_3/mmc), Ge (space group Fd-3m) and trigonal Se (space group P3_121).", "Magnetism: no moments survive from a start with parallel spins.", "Band gap (r²SCAN+D3): 1.85 eV, indirect, from Γ to a point near k = (0, 0, 0.33). The least direct gap is 2.00 eV, at a point near k = (0, 0, 0.3). Here k is in the reciprocal axes of the conventional cell."]}, "run_times": {"this_calculation": ["The learned potential PET-MAD, first guess at the structure, which DFT may not use (28 atoms): 11 s on 4 vCPUs (Intel Xeon).", "r²SCAN+D3 single point (28 atoms, 18 k-points, spin-polarised): 38 s on 4 vCPUs (AMD EPYC).", "r²SCAN+D3 single point (28 atoms, 72 k-points): 22 s on 16 vCPUs (AMD EPYC).", "r²SCAN+D3 relaxation (28 atoms, 18 k-points, 6 steps): 32 s on 16 vCPUs (AMD EPYC).", "r²SCAN+D3 single point with band energies, 2 runs (28 atoms, 18 k-points): 24 s (bands at 37 k-points) and 26 s (bands at 23 k-points) on 16 vCPUs.", "s-dftd3, D3 dispersion energies at several volumes (28 atoms): 1 s on 4 vCPUs (AMD EPYC).", "Together these used 31 vCPU-minutes."]}}